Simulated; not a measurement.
{"formula": "ScZrCSe", "space_group": "P-6m2", "property": "electric field gradients and quadrupole couplings", "method": {"name": "r²SCAN", "program": "dft", "known_error": "In our tests on 74 crystals, 83 quadrupole couplings of various elements lay typically 10% from the measured ones, and within 25% four times in five, though small ones can be far off."}, "notes": ["The gradients are for atoms at rest. Vzz is the tensor's principal value of largest size. A coupling is the size of eQVzz/h, for the isotope's tabulated quadrupole moment Q (Stone, IAEA, INDC(NDS)-0833, 2021). A site's number counts its element's sites in the structure's order."], "caution": "Some of these results are doubtful; see the notes after them.", "values": {"sites": {"Sc": {"Vzz_1e21_V_per_m2": -0.18, "asymmetry": 0.0, "Vzz_axis": "along c", "isotope": "45Sc", "quadrupole_coupling_size_MHz": 0.945, "highest_NQR_line_MHz": 0.203}, "Zr": {"Vzz_1e21_V_per_m2": 2.2, "asymmetry": 0.0, "isotope": "91Zr", "quadrupole_coupling_size_MHz": 9.35, "highest_NQR_line_MHz": 2.8}, "C": {"Vzz_1e21_V_per_m2": 0.41, "asymmetry": 0.0}, "Se1": {"Vzz_1e21_V_per_m2": 5.97, "asymmetry": 0.0}, "Se2": {"Vzz_1e21_V_per_m2": 6.78, "asymmetry": 0.0}}}, "structure": {"cell": {"a": 3.486, "c": 12.473}, "sites": [["Sc", "2g", 0, 0, 0.3518], ["Zr", "2h", "1/3", "2/3", 0.1567], ["C", "2i", "2/3", "1/3", 0.2492], ["Se", "1a", 0, 0, 0], ["Se", "1d", "1/3", "2/3", 0.5]], "relaxed_in": "r²SCAN", "starting_structure": "a calculated one from the Open Quantum Materials Database"}, "ground_state": {"method": "r²SCAN", "program": "dft", "energy_above_hull_meV_per_atom": 54, "magnetic_order": "none"}, "notes_on_the_results": {"notes": ["At Zr, C, Se1 and Se2, a coarser mesh of k-points may change the gradient by up to a quarter, or by 0.04 × 10²¹ V/m² where it is small."]}, "run_times": {"this_property": ["r²SCAN single point with electric field gradients (8 atoms, 3,703 k-points): 32 s on 16 vCPUs (Intel Xeon).", "r²SCAN single point with electric field gradients (8 atoms, 1,620 k-points): 32 s on 4 vCPUs (Intel Xeon).", "Together these used 11 vCPU-minutes."]}}